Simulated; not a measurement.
{"formula": "C11H12Cl3N2O2PS", "space_group": "P-1", "property": "relaxed structure and formation energy", "method": {"name": "r²SCAN+rVV10", "program": "dft", "known_error": "On molecular and organic crystals with hydrogen in our tests, none with a Hubbard U, it put 14 formation energies 0.1 eV per atom below their measured enthalpies, and made volumes 5% too small, on average. Its competing phases and elements may have used any of our builds. Put on one zero, their energies agreed within 0.13 meV per atom in nine of ten, but about one magnetic run in fifty ended in another state."}, "notes": ["The hull is built from a list of measured and predicted phases of these elements, in the same method. Most of those were relaxed by a learned potential and then loosely by DFT, which in a few left the potential's cell as it was.", "The formation energy leaves out zero-point energy, which matters with so much hydrogen, and in our tests those of compounds rich in N–H bonds lay 0.06 to 0.19 eV per atom below their measured enthalpies.", "The cohesive energy is relative to free atoms, and not to free molecules.", "An organic compound can lie far above the hull and still keep, since its bonds change only over high barriers.", "The groups are judged by their atoms' distances, and leave out bonds to metals.", "A label such as C1 counts that element's sites, in the structure's order.", "Our list of phases has no other structure of this formula, so none was compared.", "In a crystal of molecules, the gap in r²SCAN+rVV10 was typically 35 to 45% narrower than by G₀W₀ in our tests."], "structure": {"cell": {"a": 7.503, "b": 7.799, "c": 13.809, "alpha": 101.6, "beta": 100.45, "gamma": 104.68}, "sites": [["C", "2i", 0.0217, 0.2501, 0.0403], ["C", "2i", 0.0492, 0.8519, 0.8095], ["C", "2i", 0.0716, 0.3573, 0.6812], ["C", "2i", 0.1361, 0.1829, 0.1908], ["C", "2i", 0.2847, 0.1623, 0.2687], ["C", "2i", 0.3094, 0.2485, 0.3714], ["C", "2i", 0.3675, 0.3139, 0.0922], ["C", "2i", 0.3966, 0.0505, 0.2419], ["C", "2i", 0.4393, 0.8821, 0.5815], ["C", "2i", 0.4473, 0.2266, 0.4458], ["C", "2i", 0.4668, 0.9715, 0.6834], ["H", "2i", 0.1016, 0.6817, 0.081], ["H", "2i", 0.1168, 0.9016, 0.7538], ["H", "2i", 0.1453, 0.3401, 0.932], ["H", "2i", 0.16, 0.3742, 0.7566], ["H", "2i", 0.2213, 0.3337, 0.3924], ["H", "2i", 0.3314, 0.8985, 0.5233], ["H", "2i", 0.37, 0.2734, 0.0122], ["H", "2i", 0.3727, 0.9745, 0.1634], ["H", "2i", 0.383, 0.0611, 0.7046], ["H", "2i", 0.4682, 0.5897, 0.2446], ["H", "2i", 0.462, 0.2564, 0.1359], ["H", "2i", 0.4665, 0.2951, 0.5252], ["P", "2i", 0.4613, 0.5657, 0.1388], ["O", "2i", 0.3246, 0.6549, 0.0931], ["O", "2i", 0.3379, 0.3806, 0.8724], ["N", "2i", 0.0213, 0.2958, 0.9537], ["N", "2i", 0.1757, 0.2409, 0.1048], ["S", "2i", 0.18, 0.811, 0.9145], ["Cl", "2i", 0.0596, 0.1409, 0.6044], ["Cl", "2i", 0.1574, 0.6371, 0.3064], ["Cl", "2i", 0.1819, 0.5361, 0.6308]], "relaxed_in": "r²SCAN+rVV10", "before_relaxation": {"source": "a measured one from the Crystallography Open Database", "space_group": "P-1", "cell": {"a": 7.525, "b": 7.879, "c": 14.224, "alpha": 99.85, "beta": 100.65, "gamma": 104.19}, "sites": [["C", "2i", 0.0296, 0.2529, 0.0384], ["C", "2i", 0.0425, 0.8562, 0.8178], ["C", "2i", 0.0696, 0.3481, 0.6768], ["C", "2i", 0.1413, 0.1819, 0.1848], ["C", "2i", 0.2903, 0.1615, 0.262], ["C", "2i", 0.3129, 0.245, 0.3587], ["C", "2i", 0.3757, 0.3222, 0.0915], ["C", "2i", 0.402, 0.0492, 0.2398], ["C", "2i", 0.4413, 0.8888, 0.5905], ["C", "2i", 0.4471, 0.2208, 0.4329], ["C", "2i", 0.4658, 0.9736, 0.6866], ["H", "2i", 0.071, 0.679, 0.077], ["H", "2i", 0.0961, 0.9009, 0.7683], ["H", "2i", 0.13, 0.337, 0.933], ["H", "2i", 0.139, 0.352, 0.738], ["H", "2i", 0.2363, 0.3199, 0.3748], ["H", "2i", 0.3486, 0.9051, 0.5405], ["H", "2i", 0.3777, 0.295, 0.0212], ["H", "2i", 0.3864, 0.9887, 0.1737], ["H", "2i", 0.3899, 0.0494, 0.7025], ["H", "2i", 0.46, 0.577, 0.238], ["H", "2i", 0.4621, 0.2649, 0.1268], ["H", "2i", 0.4622, 0.2791, 0.4993], ["P", "2i", 0.4606, 0.566, 0.1399], ["O", "2i", 0.3222, 0.6528, 0.0958], ["O", "2i", 0.3395, 0.3742, 0.8682], ["N", "2i", 0.0287, 0.3015, 0.9548], ["N", "2i", 0.183, 0.2453, 0.1018], ["S", "2i", 0.1733, 0.8157, 0.9209], ["Cl", "2i", 0.0581, 0.1467, 0.5988], ["Cl", "2i", 0.1524, 0.651, 0.3072], ["Cl", "2i", 0.1738, 0.5313, 0.6337]]}}, "values": {"formation_energy_eV_per_atom": -0.252, "energy_above_hull_meV_per_atom": 287, "cohesive_energy_eV_per_atom": 4.59, "band_gap_eV": 3.43, "gap_is_direct": false, "least_direct_gap_eV": 3.46, "density_g_per_cm3": 1.67, "volume_Å3_per_atom": 11.6, "magnetic_order": "none", "covalent_groups_of_non_metals_per_formula_unit": {"C10H11N2O2PS": 1, "CHCl3": 1}, "dimensions_of_bonding": 0, "is_polar": false, "nearest_neighbours_Å": {"H–N": 1.03, "C–H": 1.08, "C–N": 1.31, "C–C": 1.35, "H–P": 1.42, "P–O": 1.5, "C–S": 1.73, "C–Cl": 1.77}, "neighbours": {"C1": "2 N at 1.31 and 1.35 Å (125° apart) and 1 S at 1.73 Å", "C2": "1 H at 1.08 Å, 1 C at 1.35 Å and 1 S at 1.73 Å (C–C–S 112°)", "C3": "1 H at 1.09 Å and 3 Cl at 1.77 Å", "C4": "2 C at 1.35 and 1.47 Å and 1 N at 1.41 Å", "C5": "3 C (2 at 1.40 and 1 at 1.47 Å)", "C6, C8, C9, C10 and C11": "1 H at 1.08 Å and 2 C at 1.39 to 1.40 Å (C–C–C 120°)", "C7": "2 H at 1.09 Å (108° apart), 1 N at 1.46 Å and 1 P at 1.84 Å (N–C–P 113°)", "H1": "1 N at 1.03 Å, facing 1 O at 1.72 Å (N–H···O 157°)", "H2, H4, H5, H6, H7, H8, H9, H11 and H12": "1 C at 1.08 to 1.09 Å", "H3": "1 N at 1.03 Å, facing 1 O at 1.78 Å (N–H···O 169°)", "H10": "1 P at 1.42 Å", "P": "1 H at 1.42 Å, 2 O at 1.50 Å (O–P–O 119°) and 1 C at 1.84 Å", "O1 and O2": "1 P at 1.50 Å", "N1": "2 H at 1.03 Å (121° apart) and 1 C at 1.31 Å", "N2": "3 C (1 at 1.35, 1 at 1.41 and 1 at 1.46 Å)", "S": "2 C at 1.73 Å (91° apart)", "Cl1, Cl2 and Cl3": "1 C at 1.77 Å"}, "lowest_mixture_of_other_formulas": [{"formula": "NH4Cl", "space_group": "P-43m", "share_of_atoms": 0.375, "formation_energy_eV_per_atom": -0.706, "structure_is_from": "the Materials Project"}, {"formula": "C", "share_of_atoms": 0.325}, {"formula": "H3PO4", "space_group": "P2_1/c", "share_of_atoms": 0.107, "formation_energy_eV_per_atom": -1.641, "structure_is_from": "the Materials Project"}, {"formula": "C4H12PCl", "space_group": "P6_3mc", "share_of_atoms": 0.087, "formation_energy_eV_per_atom": -0.318, "structure_is_by_analogy": true}, {"formula": "(H3O)Cl", "space_group": "R3m", "share_of_atoms": 0.045, "formation_energy_eV_per_atom": -0.969, "structure_is_from": "the Materials Project"}, {"formula": "P2S7", "space_group": "P-1", "share_of_atoms": 0.033, "formation_energy_eV_per_atom": -0.174, "structure_is_from": "the Materials Project"}, {"formula": "PSCl3", "space_group": "P2_1/m", "share_of_atoms": 0.029, "formation_energy_eV_per_atom": -0.757, "structure_is_from": "Alexandria"}], "energy_above_that_mixture_meV_per_atom": 287}, "measured": ["Measured at 173 K: a = 7.525 Å, b = 7.879 Å, c = 14.224 Å, α = 99.85°, β = 100.65° and γ = 104.19° (Betzl et al., New Journal of Chemistry, 2013; COD 7053235). The relaxed volume is 5.1% smaller. In the measured cell, the relaxed fractional coordinates put every atom but H within 0.19 Å of its measured place, and every H within 0.37 Å. A measured place of H is often rough, above all where it was found with X-rays, which hardly see H and put it too near the atom that it is bonded to."], "notes_on_the_results": {"notes": ["DFT reaches this structure both by itself and after a learned potential has taken the relaxation's first steps. No distortion of lower symmetry was looked for, except any that an order of spins or orbitals brings, so the crystal may be unstable against one.", "Its volume ends 5% smaller than in the measured structure from which it began. The calculation leaves out thermal and zero-point expansion.", "The strongest bonds, judged by their lengths, form separate C₁₀H₁₁PO₂N₂S and CHCl₃ groups, and the shortest contact between those is H–O at 1.72 Å. That joins two of one kind of part, and not parts of different kinds. Between atoms other than H it is O–N at 2.70 Å.", "The formation energy is relative to graphite, H₂ molecules, black P (measured enthalpies usually start from red P or else from white P, which lies higher), O₂ molecules, N₂ molecules, orthorhombic S₈ and Cl₂ molecules.", "No moments survive from a start with parallel spins.", "The band gap is indirect, from the zone-boundary point k = (0.5, 0, −0.5) to Γ. The least direct gap lies at Γ. Here k is in the reciprocal axes of the conventional cell."]}, "run_times": {"relaxation_and_ground_state": ["The learned potential PET-MAD, first guess at the structure, which DFT may not use (64 atoms): 55 s on 4 vCPUs (AMD EPYC).", "r²SCAN+rVV10 single point, 2 runs (64 atoms, 18 k-points, spin-polarised): 13 to 20 s each on 16 vCPUs (AMD EPYC).", "r²SCAN+rVV10 relaxation, 5 runs (64 atoms): from 12 s (18 k-points, 2 steps) to 49 s (18 k-points, 18 steps) on 16 vCPUs (AMD EPYC), summing to 2.3 min.", "r²SCAN+rVV10 single point with band energies, 2 runs (64 atoms, 18 k-points): 21 s (bands at 37 k-points) and 40 s (bands at 73 k-points) on 16 vCPUs (AMD EPYC).", "Together these used 65 vCPU-minutes."]}}